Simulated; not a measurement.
{"formula": "Sr2YSbO6", "space_group": "P2_1/c", "property": "dielectric response", "method": {"name": "r²SCAN perturbation theory, at 0 K", "program": "dft", "known_error": "In our tests against measurements, in r²SCAN, electronic permittivities of main-group and closed-shell compounds were typically 4% too high (65 crystals), and static ones under 20 were 4% off (85, mostly measured at room temperature)."}, "notes": ["The indices and the reflectance, at normal incidence, hold well below the gap and above the vibrations, and the polarisability is by Clausius and Mossotti's relation. A single permittivity is a mean over directions, and the single index and the reflectance follow from the mean electronic permittivity. The principal indices are listed lowest first, and the birefringence is their spread.", "Tensors have x along a and y in the plane of a and b, and a Born tensor is that of the atom at its site's listed position, with a row for each direction of the field. An element's sites are numbered in the structure's order.", "The listed frequencies are harmonic, at Γ and transverse, with each degenerate set given once. Stability away from Γ wasn't calculated.", "The values leave out spin–orbit coupling.", "The remaining notes are on the crystal's structure and ground state.", "The gap in r²SCAN is typically 20 to 30% too narrow, by our tests."], "caution": "The crystal's structure or ground state is in some doubt; see the notes after the results.", "structure": {"cell": {"a": 5.814, "b": 5.865, "c": 10.07, "beta": 125.03}, "sites": [["Sr", "4e", 0.2583, 0.0328, 0.7505], ["Y", "2a", 0, 0, 0], ["Sb", "2d", 0.5, 0, 0.5], ["O", "4e", 0.1893, 0.0201, 0.2651], ["O", "4e", 0.2683, 0.7008, 0.039], ["O", "4e", 0.3438, 0.228, 0.0414]], "relaxed_in": "r²SCAN", "starting_structure": "a calculated one from the Materials Project"}, "values": {"static_permittivity": 16.6, "electronic_permittivity": 3.7, "ionic_permittivity": 12.9, "refractive_index": 1.92, "principal_refractive_indices": [1.919, 1.924, 1.929], "birefringence": 0.009, "reflectance_below_the_gap": 0.1, "electronic_polarisability_Å3_per_formula_unit": 15.9, "static_permittivity_tensor": [[15.4, 0, 0], [0, 17.0, 0], [0, 0, 17.5]], "electronic_permittivity_tensor": [[3.72, 0, 0], [0, 3.7, 0], [0, 0, 3.68]], "born_charges_e": [{"site": "Sr", "mean": 2.47, "tensor": [[2.52, -0.1, -0.01], [-0.11, 2.46, 0.01], [0, 0.01, 2.43]]}, {"site": "Y", "mean": 4.08, "tensor": [[4.1, -0.21, 0.33], [0.12, 4.07, 0.06], [-0.21, 0.11, 4.08]]}, {"site": "Sb", "mean": 4.83, "tensor": [[4.81, -0.15, -0.25], [0.08, 4.85, -0.05], [0.16, -0.08, 4.84]]}, {"site": "O1", "mean": -2.31, "tensor": [[-1.94, -0.04, -0.07], [-0.09, -1.78, 0.02], [-0.03, 0, -3.22]]}, {"site": "O2", "mean": -2.31, "tensor": [[-2.55, 0.69, 0], [0.68, -2.55, 0.06], [0.01, 0.01, -1.84]]}, {"site": "O3", "mean": -2.3, "tensor": [[-2.49, -0.66, 0.04], [-0.71, -2.59, 0.05], [0.04, 0.1, -1.84]]}], "infrared_active_frequencies_cm-1": [94, 102, 109, 116, 128, 140, 144, 152, 158, 203, 219, 231, 232, 232, 235, 255, 260, 275, 278, 306, 328, 334, 346, 355, 378, 392, 463, 598, 599, 602, 608, 611, 615], "permittivity_that_each_adds": [0.01, 0.22, 0.5, 1.04, 0.14, 1.25, 1.31, 1.23, 0.09, 0.17, 0.17, 1.2, 0.48, 1.06, 0.4, 0.0, 0.07, 0.04, 0.09, 0.32, 0.02, 0.58, 0.73, 0.85, 0.02, 0.0, 0.01, 0.03, 0.04, 0.25, 0.28, 0.04, 0.27], "other_optical_frequencies_cm-1": [98, 112, 114, 127, 137, 142, 151, 154, 171, 214, 246, 261, 338, 366, 394, 404, 409, 437, 560, 563, 564, 695, 729, 743], "highest_polar_longitudinal_frequency_cm-1": 719}, "measured": ["Measured on Sr2YSbO6 (tetragonal): static permittivity 10.9 (at 1 MHz)."], "ground_state": {"method": "r²SCAN", "program": "dft", "energy_above_hull_meV_per_atom": 0, "magnetic_order": "none"}, "notes_on_the_results": {"notes": ["Of the 12.9 that the ions add to the mean permittivity, 1.31 comes from the vibration at 144 cm⁻¹ (kinetic energy 56% Sr, 22% Sb and 17% O), 1.25 from that at 140 cm⁻¹ (49% Sr, 24% Sb, 14% Y and 13% O) and 1.23 from that at 152 cm⁻¹ (59% Sr, 18% O and 16% Sb). The lowest vibration that adds 0.1 or more is at 102 cm⁻¹ (77% Sr and 19% Y), and adds 0.22. The polar vibrations' mean frequency, weighted by what each adds and taken over inverse squares, is 174 cm⁻¹.", "The lowest optical vibration's kinetic energy is 67% Sr, 13% Sb and 12% O, and the highest one's 100% O.", "The structure's symmetry forbids piezoelectricity.", "The remaining notes are on the crystal's structure and ground state.", "Learned potentials relaxed some other structures of this formula and put them higher, and DFT didn't calculate them, so one may still be lower."]}, "run_times": {"this_property": ["r²SCAN DFPT Γ-point phonons, permittivity and Born charges with their ground state (20 atoms, 36 k-points, further k-points of its own for the field's response): 40 s on 16 vCPUs (AMD EPYC)."]}}